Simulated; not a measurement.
{"material": "amorphous Zr₂Al₂O₇", "defect": "Pt in place of Al", "method": "These results are calculated by density functional theory, in the hybrid HSE06 unless a key names another functional. The film is modelled by 6 periodic cells, with no surface, which were chosen from 8 for a low energy and a wide gap. First the learned potential PET-MAD-S 1.6 quenched them from the melt at about 60 K/ps, with springs to keep hot anions from pairing. r²SCAN then aged each by keeping whichever of over 100 local disturbances lowered it, and r²SCAN+rVV10 relaxed it to zero stress. Plain r²SCAN then relaxed its atoms once more. Each site is a random Al atom of a cell. The film only relaxes about the defect, and isn't melted or annealed with it, so an impurity that was there during growth may be bonded otherwise. Our plane-wave PAW DFT code relaxed each charge at fixed volume and spin, first in r²SCAN (500 eV) from distorted starts and from the neighbouring charges' structures, and then in HSE06 (450 eV) from the best of those, at Γ. Spin–orbit coupling and zero-point motion are left out. Charged cells have Kumagai and Oba's correction, and vertical levels that of Gake et al., both in our own code, with the film's dielectric constants from perturbation theory in r²SCAN, at Γ in one to three of its cells.", "known_error": "In our tests, mostly on vacancies, H and main-group guests in oxides and nitrides, a site's thermodynamic level in HSE06 moved by 0.05 eV in VASP at the same structures (root mean square), by 0.2 in a cell four times as large, and by 0.2 with 60% more starts, which moved a mean of six sites by 0.1. Most hardly moved, and a few by 1 eV or more. Those starts moved HSE06's vertical levels by 0.4 eV, and formation energies in both HSE06 and r²SCAN by 0.2, apart from two sites in Si₃N₄. Where we compared them, HSE06's gaps of such cells lay from about 1.5 eV under measured ones (SiO₂ and AlN) to about 1 over (Nb₂O₅), so whether a level near an edge is in a real film's gap isn't settled.", "check_against_measurements": "In HSE06, eleven vertical levels in amorphous oxides were 0.9 eV from measured absorption, photoemission and detrapping energies (root mean square), which misses our bar of 0.6, though an absorption also has the attraction that these leave out. The error in a change was 1.2 eV, against 2.1 for predicting none. HSE06's thermodynamic levels in two silicate glasses failed against redox potentials in melts: under 80% of pairs were in order, and changes were worse than predicting none. A melt compensates each charge and these cells don't, and the errors follow the defect's charge, by about 1 eV for each unit.", "definitions": "A level is the Fermi level at which two relaxed charges are equal in energy, whatever barrier lies between them. A vertical level keeps the atoms of its first charge, and has no attraction between electron and hole. Each method's edges are its own highest filled and lowest empty levels of the same cell with nothing added. They can be tail states, and they and the film's own traps can lie on the miscoordinated atoms that a fast quench leaves. U is the level at which a charge gains an electron less that at which it loses one. It is given only at sites where every carrier is on or beside the defect, and the spin on the Pt changes in both steps with no bond between anions made or broken, so its mean needn't be the difference of the mean levels. A carrier counts as spread if under about half of it lies in a sphere of 15 atoms' volume. So small a cell can't hold a shallow, hydrogen-like state. A state with no unpaired electron is spin-restricted. Each method has its own state of each charge, which is the lowest that it found, except that one with a spread carrier has to be 0.7 eV lower to count, and one with a carrier trapped elsewhere 0.5 eV. Charges that weren't tried can be lower, as the film itself can trap further carriers. A bond is any contact within 0.45 Å of the covalent radii's sum that no third atom bridges at over 80°. Formation energies have the Fermi level at the method's own valence edge, and exchange atoms with fcc Pt and fcc Al. They leave out what the glass itself gained, where undoing the defect shows a gain. If the Pt held all the change, its formal valence would be the charge plus 3. An atom's spin or share is that in its Voronoi cell.", "charges_tried": ["+1", "0", "−1", "−2", "−3"], "site": "4 of 6", "place_angstrom": [8.62, 1.6, 8.9], "bonds_of_the_Al_that_was_there_in_r2scan": "O at 1.82, O at 1.83, O at 1.84, O at 1.84, O at 1.87 Å", "the_host_cells_atoms_by_number_of_bonds_in_r2scan": {"Al": {"4": 10, "5": 8, "6": 2}, "O": {"2": 2, "3": 54, "4": 13, "5": 1}, "Zr": {"5": 1, "6": 8, "7": 10, "8": 1}}, "structure_before_relaxing_made_from_the_r2scan_host": {"lattice_angstrom": [[10.825, 0.363, -0.146], [0.36, 10.8, 0.11], [-0.147, 0.114, 10.931]], "positions_angstrom": {"Al1": [7.58, 10.21, 0.3], "Al2": [9.9, 3.07, 6.56], "Al3": [7.28, 7.01, 9.49], "Al4": [2.55, 7.29, 1.94], "Al5": [4.23, 2.61, 1.33], "Al6": [7.4, 5.77, 1.21], "Al7": [0.47, 0.32, 7.69], "Al8": [0.63, 0.97, 4.49], "Al9": [3.41, 1.1, 4.15], "Al10": [5.43, 6.5, 3.53], "Al11": [4.3, 4.5, 7.26], "Al12": [2.96, 9.18, 3.81], "Al13": [6.0, 3.12, 3.83], "Al14": [-0.04, 1.85, 0.77], "Al15": [7.26, 8.46, 2.86], "Al16": [5.66, 9.37, 5.38], "Al17": [8.4, 4.58, 8.65], "Al18": [2.14, 2.72, 6.81], "Al19": [8.94, 8.15, 7.1], "O20": [10.21, 2.54, 4.97], "O21": [6.53, 9.32, 1.5], "O22": [3.67, 8.76, 9.24], "O23": [0.43, 10.71, 1.55], "O24": [4.21, 10.71, 0.08], "O25": [4.81, 0.51, 8.17], "O26": [4.79, 2.16, 4.75], "O27": [2.15, 1.82, 5.27], "O28": [8.53, 4.0, 7.0], "O29": [3.69, 6.69, 3.3], "O30": [4.61, 6.11, 6.29], "O31": [0.76, 6.1, 5.64], "O32": [2.18, 10.78, 3.63], "O33": [6.29, 4.76, 0.22], "O34": [-0.23, 4.74, 3.29], "O35": [3.4, 4.2, 1.33], "O36": [8.05, 9.9, 3.7], "O37": [4.32, 10.17, 4.61], "O38": [8.63, 4.89, 4.64], "O39": [10.26, 11.22, 3.91], "O40": [4.17, 5.38, 8.77], "O41": [3.5, 7.03, 0.4], "O42": [6.34, 9.62, 10.0], "O43": [1.32, 6.0, 1.52], "O44": [7.97, 8.26, 8.53], "O45": [9.11, 2.29, 1.45], "O46": [7.23, 1.41, 7.67], "O47": [8.36, 7.0, 5.92], "O48": [5.66, 8.69, 7.03], "O49": [9.15, 9.68, 1.04], "O50": [2.59, 8.17, 5.22], "O51": [3.8, 2.76, 7.63], "O52": [1.46, 5.86, 9.66], "O53": [1.82, 1.6, 0.18], "O54": [6.36, 6.85, 2.08], "O55": [3.65, 8.99, 2.11], "O56": [10.57, 7.65, 7.48], "O57": [10.7, 8.15, 10.39], "O58": [1.82, 1.35, 8.07], "O59": [0.53, 3.49, 7.22], "O60": [8.59, 10.71, 9.57], "O61": [8.31, 6.47, 10.85], "O62": [1.35, 8.34, 2.83], "O63": [5.57, 7.18, 9.95], "O64": [4.28, 2.88, 10.47], "O65": [8.04, 4.44, 2.07], "O66": [5.87, 3.84, 6.74], "O67": [10.41, 8.63, 4.76], "O68": [6.79, 1.08, 0.3], "O69": [8.05, 3.19, 9.64], "O70": [8.78, 9.86, 6.69], "O71": [3.44, 1.49, 2.39], "O72": [2.33, 7.25, 7.62], "O73": [7.53, 2.31, 4.31], "O74": [1.0, 10.54, 6.13], "O75": [5.95, 4.93, 4.22], "O76": [0.12, 3.72, 0.63], "O77": [2.59, 4.58, 6.71], "O78": [10.08, 1.5, 10.01], "O79": [9.78, 1.59, 7.48], "O80": [2.48, 4.45, 4.0], "O81": [8.9, 7.62, 2.83], "O82": [6.11, 8.03, 4.27], "O83": [0.55, 2.24, 2.78], "O84": [1.88, 9.37, 0.04], "O85": [9.94, 5.39, 8.88], "O86": [7.17, 5.76, 8.25], "O87": [0.75, 9.53, 8.53], "O88": [5.77, 2.88, 2.13], "O89": [6.55, 10.82, 5.9], "Zr90": [4.49, 7.41, 8.03], "Zr91": [0.79, 5.48, 7.75], "Zr92": [1.76, 7.99, 9.61], "Zr93": [8.18, 0.37, 4.97], "Zr94": [7.35, 2.85, 0.66], "Zr95": [2.52, 10.81, 1.46], "Zr96": [4.41, 5.19, -0.19], "Zr97": [9.41, 3.4, 3.21], "Zr98": [10.46, 10.26, 10.58], "Zr99": [5.48, 1.82, 6.74], "Zr100": [9.79, 6.57, 4.32], "Zr101": [1.53, 4.06, 2.33], "Zr102": [7.21, 5.27, 6.0], "Zr103": [2.76, 5.99, 5.14], "Zr104": [10.26, 9.55, 2.82], "Zr105": [10.56, 6.12, 10.76], "Zr106": [4.77, 8.91, 11.19], "Zr107": [3.39, 1.39, 9.45], "Zr108": [0.95, 8.51, 6.37], "Zr109": [7.04, 10.16, 8.16], "Pt110": [8.62, 1.6, 8.9]}}, "gap_in_hse06_ev": 5.17, "gap_in_r2scan_ev": 4.0, "levels": [{"charges": "+1/0", "above_valence_edge_in_hse06_ev": 2.99, "below_conduction_edge_in_hse06_ev": 2.19, "above_valence_edge_in_r2scan_ev": 2.29}, {"charges": "0/−1", "above_valence_edge_in_hse06_ev": 2.49, "below_conduction_edge_in_hse06_ev": 2.68, "above_valence_edge_in_r2scan_ev": 1.68}, {"charges": "−1/−2", "above_valence_edge_in_hse06_ev": 4.08, "below_conduction_edge_in_hse06_ev": 1.09, "above_valence_edge_in_r2scan_ev": 3.3}, {"charges": "−2/−3", "above_valence_edge_in_hse06_ev": 3.46, "below_conduction_edge_in_hse06_ev": 1.71, "above_valence_edge_in_r2scan_ev": 2.6}, {"charges": "+1/−1", "above_valence_edge_in_hse06_ev": 2.74, "below_conduction_edge_in_hse06_ev": 2.43, "above_valence_edge_in_r2scan_ev": 1.98}, {"charges": "−1/−3", "above_valence_edge_in_hse06_ev": 3.77, "below_conduction_edge_in_hse06_ev": 1.4, "above_valence_edge_in_r2scan_ev": 2.95}], "vertical_levels": [{"from_charge": "+1", "to_charge": "0", "above_valence_edge_in_hse06_ev": 4.87, "below_conduction_edge_in_hse06_ev": 0.3}, {"from_charge": "0", "to_charge": "+1", "above_valence_edge_in_hse06_ev": 1.05, "below_conduction_edge_in_hse06_ev": 4.12}, {"from_charge": "0", "to_charge": "−1", "above_valence_edge_in_hse06_ev": 4.63, "below_conduction_edge_in_hse06_ev": 0.54}, {"from_charge": "−1", "to_charge": "0", "above_valence_edge_in_hse06_ev": 0.68, "below_conduction_edge_in_hse06_ev": 4.49}, {"from_charge": "−1", "to_charge": "−2", "above_valence_edge_in_hse06_ev": 5.67, "below_conduction_edge_in_hse06_ev": -0.5, "notes_on_hse06": ["Here it lies within the conduction band."]}, {"from_charge": "−2", "to_charge": "−1", "above_valence_edge_in_hse06_ev": 1.83, "below_conduction_edge_in_hse06_ev": 3.34}, {"from_charge": "−2", "to_charge": "−3", "above_valence_edge_in_hse06_ev": 4.82, "below_conduction_edge_in_hse06_ev": 0.35}, {"from_charge": "−3", "to_charge": "−2", "above_valence_edge_in_hse06_ev": 2.15, "below_conduction_edge_in_hse06_ev": 3.02}], "u_by_charge_in_hse06_ev": {"0": -0.49, "−1": 1.59, "−2": -0.62}, "states_in_hse06": [{"charge": "+1", "unpaired_electrons": 0, "carriers": "on or beside the defect", "lowest_of_the_charges_tried_at_fermi_levels": "below 2.74 eV", "formation_energy_in_r2scan_ev": 6.39, "correction_included_in_hse06_ev": 0.3, "bonds_of_the_added_Pt": "O at 1.94, O at 1.94, O at 2.01, O at 2.01, O at 2.03, O at 2.06 Å", "unpaired_electrons_tried_in_either_method": [0, 2, 4], "starts": {"HSE06": 1, "r²SCAN": 12}, "largest_force_ev_per_angstrom": 0.014, "relaxed_positions_of_atoms_that_moved_over_0.15_angstrom": {"Al5": [3.98, 2.51, 1.17], "Al13": [5.85, 3.1, 3.78], "Al14": [-0.34, 1.82, 1.14], "O20": [9.99, 2.4, 5.07], "O24": [4.38, 10.66, 0.06], "O33": [6.22, 4.86, 0.32], "O35": [3.28, 4.15, 1.23], "O42": [6.51, 9.58, 10.0], "O45": [8.83, 2.24, 1.68], "O53": [2.39, 1.71, 0.18], "O57": [10.82, 8.14, 10.48], "O60": [8.94, 10.47, 9.27], "O64": [4.55, 2.88, 10.44], "O68": [7.28, 1.12, -0.25], "O69": [8.0, 3.52, 9.79], "O78": [10.03, 1.55, 10.32], "O79": [9.83, 1.65, 7.72], "O83": [0.37, 2.24, 2.87], "O88": [5.63, 2.75, 2.05], "Zr94": [7.17, 2.98, 0.7], "Zr97": [9.23, 3.44, 3.34], "Pt110": [8.45, 1.6, 9.19]}}, {"charge": "0", "unpaired_electrons": 1, "carriers": "on or beside the defect", "formation_energy_in_r2scan_ev": 8.68, "bonds_of_the_added_Pt": "O at 1.96, O at 1.98, O at 2.02, O at 2.06, O at 2.26 Å", "atoms_with_most_spin": [{"atom": "Pt110", "spin": 0.64}, {"atom": "O68", "spin": 0.15, "from_the_added_atom_angstrom": 2.5, "bonds": "Al at 1.73, Zr at 1.96 Å"}, {"atom": "O79", "spin": 0.15, "from_the_added_atom_angstrom": 2.3, "bonds": "Al at 1.73, Al at 1.74, Pt at 2.26 Å"}], "other_minima": [{"uncorrected_energy_over_this_in_hse06_ev": 0.1, "unpaired_electrons": 1}], "unpaired_electrons_tried_in_either_method": [1, 3], "starts": {"HSE06": 2, "r²SCAN": 15}, "largest_force_ev_per_angstrom": 0.041, "relaxed_positions_of_atoms_that_moved_over_0.15_angstrom": {"O60": [8.85, 10.45, 9.29], "O68": [7.01, 1.08, 0.12], "O69": [8.03, 3.54, 9.8], "O78": [10.1, 1.53, 10.18], "Pt110": [8.43, 1.63, 9.16]}}, {"charge": "−1", "unpaired_electrons": 0, "carriers": "on or beside the defect", "lowest_of_the_charges_tried_at_fermi_levels": "above 2.74 eV and below 3.77 eV", "formation_energy_in_r2scan_ev": 10.35, "correction_included_in_hse06_ev": -0.09, "bonds_of_the_added_Pt": "O at 1.98, O at 2.02, O at 2.03, O at 2.05 Å", "unpaired_electrons_tried_in_either_method": [0, 2], "starts": {"HSE06": 1, "r²SCAN": 21}, "largest_force_ev_per_angstrom": 0.028, "relaxed_positions_of_atoms_that_moved_over_0.15_angstrom": {"Al3": [7.26, 6.85, 9.53], "Al6": [7.47, 5.94, 1.41], "Al7": [0.67, 0.1, 7.58], "Al8": [0.69, 1.33, 4.3], "Al10": [5.32, 6.51, 3.39], "Al15": [7.34, 8.63, 3.01], "O20": [10.39, 2.91, 4.92], "O21": [6.62, 9.19, 1.54], "O23": [0.46, 10.88, 1.52], "O25": [5.04, 0.57, 8.22], "O28": [8.63, 4.12, 6.86], "O33": [6.48, 4.78, 0.08], "O34": [-0.33, 4.84, 3.16], "O36": [8.29, 9.91, 3.78], "O39": [10.31, 11.47, 4.1], "O44": [7.85, 8.15, 8.53], "O45": [9.18, 2.42, 1.41], "O46": [7.42, 1.43, 7.19], "O49": [9.27, 9.67, 1.2], "O50": [2.59, 7.99, 5.13], "O54": [5.81, 6.57, 1.71], "O58": [1.93, 1.2, 8.06], "O59": [0.57, 3.38, 7.42], "O60": [8.58, 10.44, 9.73], "O62": [1.39, 8.54, 2.81], "O64": [4.41, 2.76, 10.51], "O67": [10.4, 8.52, 4.53], "O68": [6.89, 1.0, 0.56], "O69": [7.86, 3.2, 9.68], "O74": [1.32, 10.15, 6.15], "O78": [10.26, 1.61, 9.95], "O79": [9.96, 1.25, 6.94], "O81": [8.3, 7.15, 2.75], "O82": [6.02, 8.06, 4.15], "O87": [0.69, 9.53, 8.7], "Zr93": [8.2, 0.45, 5.21], "Zr96": [4.63, 5.32, -0.03], "Zr100": [9.67, 6.54, 4.23], "Zr101": [1.53, 4.22, 2.25], "Zr104": [10.39, 9.9, 2.87], "Zr108": [0.92, 8.26, 6.25], "Zr109": [7.12, 10.12, 8.28], "Pt110": [8.86, 1.84, 8.57]}}, {"charge": "−2", "unpaired_electrons": 1, "carriers": "on or beside the defect", "formation_energy_in_r2scan_ev": 13.66, "correction_included_in_hse06_ev": -0.08, "bonds_of_the_added_Pt": "O at 1.97, O at 1.98, O at 2.19 Å", "atoms_with_most_spin": [{"atom": "Pt110", "spin": 0.62}, {"atom": "O78", "spin": 0.17, "from_the_added_atom_angstrom": 2.2, "bonds": "Al at 1.81, Zr at 2.13, Pt at 2.19, Al at 2.28 Å"}], "other_minima": [{"uncorrected_energy_over_this_in_hse06_ev": 0.13, "unpaired_electrons": 1}], "unpaired_electrons_tried_in_either_method": [1, 3], "starts": {"HSE06": 2, "r²SCAN": 24}, "largest_force_ev_per_angstrom": 0.039, "relaxed_positions_of_atoms_that_moved_over_0.15_angstrom": {"Al1": [7.52, 10.27, 0.71], "Al2": [10.02, 3.04, 6.47], "Al3": [7.29, 6.85, 9.54], "Al4": [2.61, 7.52, 1.99], "Al6": [7.48, 5.93, 1.43], "Al7": [0.39, 0.43, 8.22], "Al8": [0.56, 0.97, 4.95], "Al9": [3.27, 1.2, 4.15], "Al10": [5.29, 6.51, 3.42], "Al11": [4.3, 4.48, 7.42], "Al12": [2.42, 9.48, 4.31], "Al14": [0.21, 2.02, 0.78], "Al15": [7.28, 8.57, 3.09], "Al16": [5.41, 9.36, 5.32], "Al18": [2.15, 2.67, 7.03], "Al19": [8.73, 8.02, 7.07], "O20": [10.55, 2.97, 4.83], "O21": [6.53, 9.16, 1.65], "O23": [0.44, 10.9, 1.53], "O25": [5.01, 0.53, 8.17], "O26": [4.65, 2.29, 4.7], "O27": [2.16, 1.74, 5.53], "O28": [8.6, 3.85, 7.0], "O29": [3.55, 6.61, 3.3], "O32": [2.05, 11.16, 3.61], "O33": [6.54, 4.85, 0.08], "O34": [-0.33, 4.94, 3.08], "O36": [8.28, 9.86, 3.7], "O37": [4.0, 10.21, 4.74], "O39": [10.13, 11.57, 4.08], "O40": [4.23, 5.39, 8.92], "O42": [6.54, 9.81, 10.19], "O43": [1.28, 6.3, 1.54], "O44": [7.76, 8.15, 8.49], "O45": [9.28, 2.48, 1.28], "O46": [7.3, 1.24, 7.0], "O47": [8.19, 6.94, 5.82], "O48": [5.52, 8.72, 6.95], "O49": [9.2, 9.72, 1.19], "O50": [2.53, 7.95, 5.23], "O53": [1.98, 1.6, 0.23], "O54": [5.8, 6.52, 1.74], "O55": [3.75, 9.0, 1.94], "O56": [10.37, 7.55, 7.4], "O58": [1.93, 1.26, 8.22], "O59": [0.52, 3.4, 7.49], "O60": [9.0, 10.34, 9.23], "O61": [8.36, 6.6, 10.96], "O62": [1.47, 8.76, 2.86], "O64": [4.5, 2.76, 10.53], "O67": [10.39, 8.49, 4.49], "O68": [6.81, 1.08, 1.02], "O69": [7.98, 3.37, 9.79], "O70": [8.59, 9.68, 6.58], "O71": [3.59, 1.39, 2.38], "O74": [1.25, 10.06, 5.59], "O76": [0.31, 3.89, 0.44], "O77": [2.55, 4.52, 6.85], "O78": [10.5, 1.33, 9.64], "O79": [10.27, 1.32, 6.67], "O81": [8.25, 7.11, 2.79], "O82": [5.94, 8.05, 4.17], "O83": [0.65, 2.58, 2.51], "O87": [0.93, 9.46, 8.3], "O88": [5.66, 3.18, 2.11], "O89": [6.36, 10.82, 5.42], "Zr93": [7.99, 0.47, 5.16], "Zr96": [4.65, 5.35, 0.0], "Zr97": [9.54, 3.46, 3.12], "Zr99": [5.44, 1.76, 6.58], "Zr101": [1.57, 4.35, 2.24], "Zr102": [7.24, 5.11, 5.97], "Zr104": [10.31, 9.98, 2.94], "Zr107": [3.56, 1.35, 9.49], "Zr108": [0.88, 8.3, 6.41], "Zr109": [7.2, 10.19, 8.29], "Pt110": [8.32, 1.46, 9.46]}}, {"charge": "−3", "unpaired_electrons": 0, "carriers": "on or beside the defect", "lowest_of_the_charges_tried_at_fermi_levels": "above 3.77 eV", "formation_energy_in_r2scan_ev": 16.25, "correction_included_in_hse06_ev": 0.21, "bonds_of_the_added_Pt": "O at 1.97, O at 1.97, Al at 2.87 Å", "unpaired_electrons_tried_in_either_method": [0, 2], "starts": {"HSE06": 1, "r²SCAN": 24}, "largest_force_ev_per_angstrom": 0.017, "relaxed_positions_of_atoms_that_moved_over_0.15_angstrom": {"Al1": [7.55, 10.35, 0.67], "Al2": [10.04, 3.04, 6.49], "Al3": [7.29, 6.86, 9.53], "Al4": [2.62, 7.54, 1.99], "Al5": [4.02, 2.56, 1.24], "Al6": [7.46, 5.9, 1.41], "Al7": [0.46, 0.48, 8.31], "Al8": [0.55, 0.97, 4.99], "Al9": [3.27, 1.2, 4.16], "Al10": [5.28, 6.5, 3.41], "Al12": [2.4, 9.48, 4.33], "Al13": [5.9, 3.23, 3.72], "Al14": [0.22, 2.01, 0.72], "Al15": [7.28, 8.55, 3.04], "Al16": [5.4, 9.35, 5.28], "Al18": [2.17, 2.69, 7.05], "Al19": [8.71, 8.04, 7.05], "O20": [10.5, 2.96, 4.83], "O21": [6.57, 9.14, 1.59], "O23": [0.48, 10.92, 1.57], "O25": [5.04, 0.52, 8.07], "O26": [4.64, 2.32, 4.68], "O27": [2.16, 1.75, 5.55], "O28": [8.61, 3.86, 7.0], "O29": [3.54, 6.62, 3.31], "O30": [4.51, 6.05, 6.38], "O31": [0.68, 5.99, 5.7], "O32": [2.04, 11.17, 3.64], "O33": [6.54, 4.87, 0.05], "O34": [-0.38, 4.93, 3.04], "O35": [3.29, 4.23, 1.14], "O36": [8.29, 9.82, 3.68], "O37": [3.97, 10.2, 4.76], "O39": [10.13, 11.55, 4.09], "O40": [4.23, 5.4, 8.93], "O42": [6.52, 9.84, 10.17], "O43": [1.26, 6.32, 1.55], "O44": [7.75, 8.18, 8.48], "O45": [9.26, 2.49, 1.23], "O46": [7.33, 1.28, 6.89], "O47": [8.18, 6.95, 5.8], "O48": [5.47, 8.68, 6.9], "O49": [9.22, 9.74, 1.19], "O50": [2.5, 7.94, 5.24], "O52": [1.34, 5.96, 9.65], "O53": [2.15, 1.73, 0.39], "O54": [5.78, 6.51, 1.73], "O55": [3.78, 9.0, 1.95], "O56": [10.34, 7.56, 7.41], "O58": [2.02, 1.28, 8.25], "O59": [0.54, 3.4, 7.51], "O60": [9.07, 10.33, 9.22], "O61": [8.35, 6.61, 10.95], "O62": [1.49, 8.78, 2.87], "O64": [4.57, 2.73, 10.52], "O65": [7.91, 4.36, 2.12], "O67": [10.41, 8.47, 4.47], "O68": [6.78, 1.05, 1.26], "O69": [7.87, 3.32, 9.76], "O70": [8.59, 9.7, 6.56], "O71": [3.65, 1.32, 2.43], "O73": [7.39, 2.38, 4.26], "O74": [1.23, 10.06, 5.61], "O76": [0.3, 3.9, 0.42], "O77": [2.55, 4.53, 6.86], "O78": [10.74, 1.39, 9.78], "O79": [10.37, 1.35, 6.74], "O81": [8.24, 7.07, 2.77], "O82": [5.94, 8.06, 4.13], "O83": [0.6, 2.59, 2.5], "O87": [0.95, 9.5, 8.35], "O88": [5.51, 3.23, 2.04], "O89": [6.34, 10.82, 5.36], "Zr93": [7.95, 0.46, 5.08], "Zr95": [2.62, 10.75, 1.56], "Zr96": [4.65, 5.34, 0.01], "Zr97": [9.5, 3.42, 3.08], "Zr99": [5.47, 1.8, 6.52], "Zr101": [1.53, 4.35, 2.22], "Zr102": [7.24, 5.12, 5.95], "Zr104": [10.32, 9.97, 2.93], "Zr105": [10.5, 6.27, 10.75], "Zr107": [3.69, 1.31, 9.44], "Zr108": [0.86, 8.31, 6.44], "Zr109": [7.27, 10.26, 8.31], "Pt110": [8.18, 1.38, 9.51]}}]}